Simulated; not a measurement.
{"formula": "Co2B", "space_group": "I4/mcm", "property": "magnetic ground state among collinear orders", "method": {"name": "r²SCAN", "program": "dft", "known_error": "On metals of V to Ni other than oxides and halides in our tests, it told rightly whether a magnet has a net moment or is an antiferromagnet in 82 of 96, made strong magnets' net moments 14% too large on average, and gave moments to 13 of 22 that have no magnetic order. Its competing phases and elements may have used any of our builds. Put on one zero, their energies agreed within 0.13 meV per atom in nine of ten, but about one magnetic run in fifty ended in another state."}, "notes": ["The moments are spins alone, and a site's is that within a sphere whose radius is about 0.4 of its atom's shortest bond.", "Moments that are too large can reverse the polarisation's sign, as they do in iron.", "r²SCAN puts the magnetic metals Cr, Fe and Co too low in energy beside many of their compounds, so one that has been made can seem unstable, most of all where that element is among its competing phases.", "In our tests r²SCAN made most magnetic metals' net moments too large, a few by over half. A weak moment can be several times too large, and even a large one may not be real."], "caution": "Some of these results are doubtful; see the notes after them.", "values": {"magnetic_order": "ferromagnetic", "kind_of_order_is_decided_in_this_method": true, "net_moment_μB_per_formula_unit": 2.67, "magnetisation_T": 1.21, "site_moments_μB": {"Co": 1.43, "B": -0.07}, "spin_polarisation_at_fermi_level_percent": -46, "list_of_orders": [{"order": "parallel spins", "energy_meV_per_magnetic_atom": 0}, {"order": "spins opposed in none of the Co–Co pairs at 2.35 Å, half at 2.41 Å, half at 2.59 Å and none at 2.70 Å", "energy_meV_per_magnetic_atom": 70}, {"order": "spins opposed in none of the Co–Co pairs at 2.35 Å, half at 2.41 Å, none at 2.59 Å and half at 2.70 Å", "energy_meV_per_magnetic_atom": 80}, {"order": "spins opposed in none of the Co–Co pairs at 2.35 Å, half at 2.41 Å, half at 2.59 Å and all at 2.70 Å (1.0 to 1.3 μB on Co)", "energy_meV_per_magnetic_atom": 100}, {"order": "spins opposed in all of the Co–Co pairs at 2.35 Å, none at 2.41 Å, half at 2.59 Å and half at 2.70 Å", "energy_meV_per_magnetic_atom": 136}]}, "measured": ["The measured net moment is 1.62 μB per formula unit, at a low temperature, by magnetometry, on a single crystal (Lamichhane et al., arXiv:2007.15113, 2020).", "A measured moment includes the orbital part, which a calculation without spin–orbit coupling leaves out.", "Measured: ordered moment 0.764 μB (for Co, saturation magnetization).", "Measured: ordered moment 0.81 μB (single crystal, for Co, magnetometry).", "Measured: ordered moment 0.76 μB (tetragonal I4/mcm, for Co, magnetization).", "Measured: saturation moment per atom 0.507 μB (printed per 3d atom).", "Measured: saturation moment per atom 0.5222 μB (single crystal, easy-axis spontaneous magnetization from Arrott-Belov plots).", "Measured: saturation moment per atom 0.507 μB (Al2Cu type, bulk magnetic measurements)."], "structure": {"cell": {"a": 4.92, "c": 4.26}, "sites": [["Co", "8h", 0.1689, 0.6689, 0], ["B", "4a", 0, 0, 0.25]], "relaxed_in": "r²SCAN", "starting_structure": "a measured one from the Crystallography Open Database"}, "ground_state": {"method": "r²SCAN", "program": "dft", "energy_above_hull_meV_per_atom": 9}, "notes_on_the_results": {"notes": ["By their coarse meshes of k-points, the list's energies can be several meV off.", "The polarisation is averaged over about 0.1 eV, and is negative since it favours the minority spin.", "This is the lowest state found from ten collinear starts. The list's distances and energies, per Co, are from rougher runs with fewer k-points, on the structure relaxed from parallel spins. With the two compared states relaxed and with the full k-points, the best other state lies 46 meV per Co higher. The list leaves out further states, from +133 up.", "The best other state, which lay at +70 meV per Co in the rougher runs, has relaxed into a structure that differs from the ground state's by a strain of up to 4.1% and shifts of up to 0.07 Å. A start with parallel spins that is relaxed from there reaches no clearly lower form."]}}